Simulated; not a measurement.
{"film": "hydrogenated amorphous silicon carbonitride (SiCN:H) with 39% H", "guest": "Fe", "charge": "0", "method": "Plane-wave PAW DFT in our DFT code, at Γ, in fixed periodic cells with one added atom of the guest. Many starts were proposed by a learned potential, and r²SCAN found every structure here, with a cutoff of 330 eV, coarse grids and a held total spin. Energies are single points at those structures, with a free spin and the program's search for lower electronic states, in r²SCAN, r²SCAN+rVV10 and PBEsol at 570 eV, and in HSE06 and DD-PBE0 at 510 eV. (The cutoffs are smooth, and the program's warnings quote their upper ends, 10% higher.) Another method may prefer another site, spin or path than r²SCAN's. DD-PBE0 is PBE0 with 1/ε∞ of exact exchange, here 0.3. A full shell with a wide gap was tested for a magnetic state only in r²SCAN. There is no spin–orbit coupling, and no thermal or zero-point term. A cell's highest filled and lowest empty Kohn–Sham levels are given where they lie at the guest, shifted for its images, which can put them outside the gap.", "cells": "The film is modelled by 5 periodic cells, with no surface, which were chosen from 12 for a low energy and a wide gap. Each was built from chosen groups, with no dangling bond, by Wooten, Winer and Weaire's bond switching on our own rough springs, at a chosen 1.9 g/cm³, so its chemistry is assumed, and a deposited film has more defects. The learned potential PET-MAD-S 1.6 then relaxed each, with or without a brief anneal, and kept whichever of 50 or more local disturbances lowered it, and r²SCAN+rVV10 relaxed it to zero stress. This record uses 4 of them.", "check_against_measurements": "This film and charge haven't been checked. In the method's main check, which it missed, singly charged ions' barriers in SiO₂ and As₂Se₃ were about a quarter too low. Six looser comparisons were from 56% too low to 31% too high, and four disputed or doubtful measurements were missed by factors of 2 to 9.", "known_errors": "Cells' barriers scatter by a median 21% of their mean. A missed chain leaves a barrier too high, and a missed site too low. Searched twice as hard from another seed, 11 barriers under 2.8 eV moved by a mean of 7% (37% at worst). Higher ones are usually too high: 11 moved by a mean of 12% (39% at worst), mostly downwards. The RPA, at r²SCAN's structures, differed from 113 full shells' barriers by a mean of 4%, and VASP's r²SCAN from 14 barriers by 1%. In cells four times as large, 9 barriers at charge +1 moved by a mean of 1.4%, and 3 other saddles weren't found again. Real films have rarer and deeper traps, and other defects, than a few small cells do.", "film_alone": {"atoms_in_a_cell": {"Si": 36, "N": 22, "C": 28, "H": 54}, "density_g_per_cm3": 1.89, "r²SCAN_permittivity_at_Γ_as_a_median_of_three_cells": {"static": 4.92, "optical": 3.31}, "gap_at_Γ_eV": {"r²SCAN": 4.04, "r²SCAN+rVV10": 3.95, "PBEsol": 3.52, "HSE06": 4.76, "DD-PBE0": 5.89}}, "definitions": "A cell's barrier is the highest top on the lowest chain of hops found that takes the guest from its lowest site to a site at least 10 Å away, and counts from the lowest site. The search, in r²SCAN, pulled the guest from the low sites in many directions, ran elastic bands between some of them, converged the saddles that mattered, and relaxed to both sides of each. The other methods were run only at the first site and r²SCAN's one or two highest tops, so they can miss their own highest. It's that atom's own barrier, with no field and no other defect. The charge is the whole cell's, and the barrier has no correction for its images. The film's strain energy is that of its atoms as they stand, with the guest taken away, over the untouched film. Its lasting change compares the last site with the first, each emptied and relaxed. Two of the film's atoms count as bonded up to 0.33 Å over their covalent radii's sum, unless both are Si, Ge, B or P and they share two or more N, O or C neighbours. A bond is listed as broken or made only if their distance also changes by over 0.5 Å, and a metal's contacts with metals, Si or Ge aren't listed.", "this_charge's_mean_energy_over_the_stablest_at_mid-gap_eV": {"r²SCAN": 0.0, "HSE06": 0.0}, "mean_barrier_eV": {"r²SCAN": 2.47, "r²SCAN+rVV10": 2.45, "PBEsol": 2.32, "HSE06": 2.63, "DD-PBE0": 2.73}, "methods_spread_percent_of_r²SCAN's": 17, "methods_agree_on_the_cells'_order": false, "rates": {"about": "log₁₀ of the rate a second of such a move, from each method's mean barrier, with an assumed prefactor of 10¹³ a second, no field, and the film and the charge unchanged. An error of 0.2 eV is 1.5 powers of ten at 400 °C.", "100 °C": {"r²SCAN": -20.4, "r²SCAN+rVV10": -20.1, "PBEsol": -18.3, "HSE06": -22.5, "DD-PBE0": -23.9, "r²SCAN's_slowest_and_fastest_cells": [-23.8, -17.7]}, "400 °C": {"r²SCAN": -5.5, "r²SCAN+rVV10": -5.3, "PBEsol": -4.4, "HSE06": -6.7, "DD-PBE0": -7.4, "r²SCAN's_slowest_and_fastest_cells": [-7.4, -4.0]}}, "by_cell": {"cell 1": {"search": "108 pulls and 5 bands met 96 sites and 21 converged saddles, in 7,436 force calls, of which the last 4,186 gained little or nothing.", "barrier_eV": {"r²SCAN": 2.27, "r²SCAN+rVV10": 2.31, "PBEsol": 2.34, "HSE06": 2.27, "DD-PBE0": 2.31}, "r²SCAN": {"lowest_site": {"film's_bonds_changed": {"broken": {"N–H": 1}}, "neighbours_Å": "H 1.59, N 1.92, N 2.24, N 2.38", "guest's_Bader_charge_e": 1.06, "cell's_moment_μB": 4.0, "guest's_Hirshfeld_moment_μB": 3.54, "highest_filled_level": {"over_the_film's_valence_edge_eV": 1.29, "share_on_the_guest": 0.86}, "lowest_empty_level": {"over_the_film's_valence_edge_eV": 2.92, "share_on_the_guest": 0.65}, "film's_strain_energy_eV": 5.03, "atoms_within_3.6_Å_of_the_guest_xyz": "H -0.46 1.31 0.77; N -1.09 -1.58 -0.15; N 2.02 -0.90 0.34; N 1.18 0.04 -2.07; H 2.58 -0.07 0.52; H -1.79 -0.02 2.08; Si 1.99 -1.40 -1.34; H -1.45 1.20 -2.32; Si -0.23 -3.04 0.09; Si -2.12 -1.62 -1.51; H -1.22 2.80 -0.49; Si -0.03 -0.38 -3.36; H -2.93 -0.41 -1.67; Si 2.18 -2.08 1.65; H 0.89 2.97 1.57; N -0.99 -1.75 -2.89; C 1.12 -3.09 -1.34"}, "highest_top": {"distance_from_the_lowest_site_Å": 6.1, "film's_bonds_changed_since_then": "none", "neighbours_Å": "H 1.59, N 2.05, H 2.09", "guest's_Bader_charge_e": 1.1, "cell's_moment_μB": 4.0, "guest's_Hirshfeld_moment_μB": 3.63, "lowest_empty_level": {"over_the_film's_valence_edge_eV": 1.12, "share_on_the_guest": 0.73}, "film's_strain_energy_eV": 5.66, "atoms_within_3.6_Å_of_the_guest_xyz": "H -0.42 0.79 1.32; N 0.22 -1.73 -1.06; H -0.61 1.13 -1.65; H 0.24 -1.32 1.84; C 0.41 0.95 -2.06; H 1.20 1.40 -1.44; H -0.76 -1.90 -1.35; Si 0.73 -0.82 -2.67; H 2.52 1.12 0.95; H -2.76 -0.96 -0.38; C 0.73 -2.30 1.86; Si 0.55 -3.07 0.14; H 0.40 1.58 -2.96"}, "hops": [{"top_eV": 1.1, "neighbours_at_the_top_Å": "H 1.59, N 1.88, H 1.97, H 2.01", "next_site_eV": 0.33, "neighbours_there_Å": "H 1.62, N 1.98, N 2.11", "guest_moves_Å": 3.5, "film's_largest_move_Å": 4.1, "lesser_sites_passed": 2}, {"top_eV": 0.52, "neighbours_at_the_top_Å": "H 1.62, N 1.98, N 2.11", "next_site_eV": 0.33, "neighbours_there_Å": "H 1.61, N 1.98, N 2.11", "guest_moves_Å": 0.0, "film's_largest_move_Å": 1.8}, {"top_eV": 2.27, "neighbours_at_the_top_Å": "H 1.59, N 2.05, H 2.09", "next_site_eV": 2.05, "neighbours_there_Å": "H 1.60, H 1.85, N 2.07, H 2.21", "guest_moves_Å": 4.0, "film's_largest_move_Å": 3.4}, {"top_eV": 2.25, "neighbours_at_the_top_Å": "H 1.65, H 1.79, H 2.21, N 2.24, N 2.52, N 2.52", "next_site_eV": 1.84, "neighbours_there_Å": "H 1.62, H 1.75, N 2.15, N 2.33", "guest_moves_Å": 2.9, "film's_largest_move_Å": 4.1, "lesser_sites_passed": 2}, {"top_eV": 2.07, "neighbours_at_the_top_Å": "H 1.61, H 1.82, H 2.02, N 2.18", "next_site_eV": 1.67, "neighbours_there_Å": "H 1.60, H 1.96, N 2.00", "guest_moves_Å": 4.0, "film's_largest_move_Å": 3.4, "lesser_sites_passed": 1}, {"top_eV": 2.08, "neighbours_at_the_top_Å": "H 1.59, H 1.84, N 2.08, H 2.18", "next_site_eV": 1.96, "neighbours_there_Å": "H 1.61, H 1.80, N 2.08", "guest_moves_Å": 2.1, "film's_largest_move_Å": 2.4, "lesser_sites_passed": 1}], "film's_bonds_changed_at_the_end": "none", "lasting_change_in_the_film_eV": 0.0}}, "cell 2": {"search": "8 paths that a learned potential proposed, 192 pulls (7 of them drawing together atoms of the film that had lost a bond) and 11 bands met 151 sites and 33 converged saddles, in 12,790 force calls, of which the last 4,062 gained little or nothing.", "barrier_eV": {"r²SCAN+rVV10": 2.38, "PBEsol": 2.3, "HSE06": 2.62, "DD-PBE0": 2.74}, "r²SCAN": {"lowest_site": {"film's_bonds_changed": {"broken": {"N–H": 1}}, "neighbours_Å": "H 1.62, N 1.89, H 2.15, N 2.17", "guest's_Bader_charge_e": 1.09, "cell's_moment_μB": 4.0, "guest's_Hirshfeld_moment_μB": 3.54, "highest_filled_level": {"over_the_film's_valence_edge_eV": 1.18, "share_on_the_guest": 0.86}, "lowest_empty_level": {"over_the_film's_valence_edge_eV": 2.92, "share_on_the_guest": 0.73}, "film's_strain_energy_eV": 4.99, "atoms_within_3.6_Å_of_the_guest_xyz": "H -0.06 -0.89 -1.35; N 0.32 1.87 -0.03; H -2.03 0.70 0.04; N 0.20 -0.55 2.09; H -0.70 -0.90 2.43; H -2.37 -0.69 1.10; H 2.54 -0.98 0.03; H 0.15 -2.74 -0.01; C -2.59 0.36 0.92; Si 1.29 -1.92 1.96; H -0.87 -2.65 1.40; Si -0.41 2.86 -1.18; C 0.11 -2.98 1.06; C 2.75 -1.17 1.09; H 2.82 1.10 -1.07; Si 1.29 2.76 1.07; Si 0.60 0.80 3.11; N 1.93 1.56 2.20"}, "highest_top": {"distance_from_the_lowest_site_Å": 4.3, "film's_bonds_changed_since_then": {"made": {"N–H": 1}}, "neighbours_Å": "H 2.08, H 2.16", "guest's_Bader_charge_e": 0.19, "cell's_moment_μB": 4.0, "guest's_Hirshfeld_moment_μB": 3.68, "highest_filled_level": {"over_the_film's_valence_edge_eV": 1.79, "share_on_the_guest": 0.76}, "lowest_empty_level": {"over_the_film's_valence_edge_eV": 3.3, "share_on_the_guest": 0.51}, "film's_strain_energy_eV": 0.28, "atoms_within_3.6_Å_of_the_guest_xyz": "H -1.07 0.28 -1.76; H -1.43 -1.31 -0.96; C -1.04 -0.82 -1.87; H 2.36 0.32 -1.02; H 1.18 -1.40 2.26; H 1.15 0.92 -2.53; H 0.00 1.64 2.47; H -2.07 -0.23 2.33; Si 0.56 -1.41 -2.75; H -0.46 2.75 -1.62; N -0.19 -3.29 -0.09; H -1.81 -1.03 -2.62; Si 3.05 -0.99 -1.08; H 3.28 -0.51 1.25; C 1.18 0.22 -3.38"}, "hops": [{"top_eV": 2.39, "neighbours_at_the_top_Å": "H 1.61, H 2.16, N 2.21", "next_site_eV": 2.13, "neighbours_there_Å": "H 1.95, H 2.19, N 2.31", "guest_moves_Å": 0.5, "film's_largest_move_Å": 2.5}, {"top_eV": 2.33, "neighbours_at_the_top_Å": "none (the nearest is H at 2.26)", "next_site_eV": 2.1, "neighbours_there_Å": "H 2.07, N 2.19", "guest_moves_Å": 4.4, "film's_largest_move_Å": 1.3, "lesser_sites_passed": 2}, {"neighbours_at_the_top_Å": "H 2.08, H 2.16", "next_site_eV": 1.83, "neighbours_there_Å": "H 1.69, H 1.90, H 2.12", "guest_moves_Å": 3.4, "film's_largest_move_Å": 1.9}, {"top_eV": 2.31, "neighbours_at_the_top_Å": "H 2.04, H 2.07", "next_site_eV": 1.82, "neighbours_there_Å": "N 2.17", "guest_moves_Å": 6.6, "film's_largest_move_Å": 1.8, "lesser_sites_passed": 1}, {"top_eV": 2.11, "neighbours_at_the_top_Å": "none (the nearest is H at 2.50)", "next_site_eV": 1.75, "neighbours_there_Å": "H 1.68, H 1.80, C 2.48", "guest_moves_Å": 4.3, "film's_largest_move_Å": 0.5, "lesser_sites_passed": 2}, {"top_eV": 2.04, "neighbours_at_the_top_Å": "H 1.71, H 1.71", "next_site_eV": 1.88, "neighbours_there_Å": "H 1.74, H 1.87", "guest_moves_Å": 1.8, "film's_largest_move_Å": 0.5}], "film's_bonds_changed_at_the_end": {"made": {"N–H": 1}}, "lasting_change_in_the_film_eV": 0.0}}, "cell 3": {"search": "7 paths that a learned potential proposed, 270 pulls (58 of them drawing together atoms of the film that had lost a bond) and 7 bands met 205 sites and 54 converged saddles, in 18,259 force calls, of which the last 3,975 gained little or nothing.", "barrier_eV": {"r²SCAN": 2.46, "r²SCAN+rVV10": 2.43, "PBEsol": 1.91, "HSE06": 2.66, "DD-PBE0": 2.8}, "r²SCAN": {"lowest_site": {"film's_bonds_changed": {"broken": {"N–H": 1}}, "neighbours_Å": "H 1.63, N 1.97, N 2.17", "guest's_Bader_charge_e": 1.08, "cell's_moment_μB": 4.0, "guest's_Hirshfeld_moment_μB": 3.58, "highest_filled_level": {"over_the_film's_valence_edge_eV": 1.17, "share_on_the_guest": 0.85}, "lowest_empty_level": {"over_the_film's_valence_edge_eV": 2.93, "share_on_the_guest": 0.71}, "film's_strain_energy_eV": 5.22, "atoms_within_3.6_Å_of_the_guest_xyz": "H -1.14 0.49 -1.05; N -0.63 -0.27 1.84; N 1.81 -0.55 -1.05; H -1.01 -2.48 0.58; H 1.70 1.98 0.87; H 2.23 -0.03 1.79; Si -0.87 -1.95 1.97; Si 1.87 0.38 -2.55; H 0.10 3.26 -0.64; C 2.90 -0.82 1.44; H -0.92 -1.87 -2.68; Si -0.69 0.61 3.32; H -0.76 2.69 -2.04; N 2.04 1.96 -2.04; Si 3.46 -0.41 -0.26; Si 2.29 -2.27 -1.36; H -3.41 0.36 0.83"}, "highest_top": {"distance_from_the_lowest_site_Å": 6.6, "film's_bonds_changed_since_then": {"broken": {"C–H": 1}, "made": {"N–H": 1}}, "neighbours_Å": "H 1.58, N 2.19, N 2.53", "guest's_Bader_charge_e": 0.6, "cell's_moment_μB": 4.0, "guest's_Hirshfeld_moment_μB": 3.28, "highest_filled_level": {"over_the_film's_valence_edge_eV": 2.05, "share_on_the_guest": 0.24}, "lowest_empty_level": {"over_the_film's_valence_edge_eV": 3.38, "share_on_the_guest": 0.36}, "film's_strain_energy_eV": 2.5, "atoms_within_3.6_Å_of_the_guest_xyz": "H -1.01 1.11 0.49; N -0.45 -1.19 -1.79; H -1.30 1.18 -1.45; H 0.02 1.25 2.06; H -1.11 -0.53 -2.18; N 1.41 -1.34 1.63; C -2.31 0.31 1.10; H 2.26 1.36 1.02; Si 1.55 -2.42 0.15; N 2.02 -1.73 -1.40; Si 0.08 -1.14 2.81; C -0.30 0.71 2.96; Si -1.26 -2.60 -1.18; Si -2.54 -1.46 1.11; H 0.55 3.09 -0.19; N 0.03 -3.16 -0.18; N -1.21 -2.15 2.08; Si 0.98 -1.40 -2.78; C -1.59 1.74 -2.35; N -2.76 -2.01 -0.55; Si 3.05 -0.72 1.63; N 3.14 0.99 1.40"}, "hops": [{"neighbours_at_the_top_Å": "H 1.74, H 1.76, N 1.87, H 1.93, Si 2.92", "next_site_eV": 0.32, "neighbours_there_Å": "H 1.60, N 1.96, N 2.15", "guest_moves_Å": 4.8, "film's_largest_move_Å": 2.8, "lesser_sites_passed": 9}, {"top_eV": 2.46, "neighbours_at_the_top_Å": "H 1.58, N 2.18, N 2.60", "next_site_eV": 0.8, "neighbours_there_Å": "H 1.62, H 1.95, C 2.08, N 2.24", "guest_moves_Å": 2.5, "film's_largest_move_Å": 2.4, "lesser_sites_passed": 3}, {"top_eV": 2.46, "neighbours_at_the_top_Å": "H 1.58, N 2.19, N 2.53", "next_site_eV": 1.31, "neighbours_there_Å": "N 1.90, N 1.94, N 2.23, Si 2.26", "guest_moves_Å": 3.4, "film's_largest_move_Å": 2.4, "lesser_sites_passed": 2}, {"top_eV": 2.38, "neighbours_at_the_top_Å": "H 1.57, N 1.91, N 2.28, Si 2.35, N 2.43", "next_site_eV": 1.05, "neighbours_there_Å": "H 1.86, N 1.99, C 2.08, N 2.28, N 2.43", "guest_moves_Å": 0.9, "film's_largest_move_Å": 2.9, "lesser_sites_passed": 1}, {"top_eV": 2.2, "top_is": "the highest point of a pull or a band, as no saddle converged", "neighbours_at_the_top_Å": "H 1.69, C 2.00, N 2.06", "next_site_eV": 0.92, "neighbours_there_Å": "H 1.61, C 2.02, H 2.07, N 2.33", "guest_moves_Å": 1.3, "film's_largest_move_Å": 2.9, "lesser_sites_passed": 1}, {"top_eV": 2.31, "neighbours_at_the_top_Å": "H 1.60, H 1.83, C 1.91, H 2.18, Si 2.45", "next_site_eV": 1.31, "neighbours_there_Å": "H 1.63, C 2.02, H 2.02, H 2.04, H 2.21", "guest_moves_Å": 3.5, "film's_largest_move_Å": 3.4, "lesser_sites_passed": 1}], "film's_bonds_changed_at_the_end": {"broken": {"C–H": 1}, "made": {"N–H": 1}}, "lasting_change_in_the_film_eV": 0.0}}, "cell 4": {"search": "9 paths that a learned potential proposed, 408 pulls (40 of them drawing together atoms of the film that had lost a bond) and 14 bands met 220 sites and 70 converged saddles, in 22,119 force calls, of which the last 3,936 gained little or nothing.", "barrier_eV": {"r²SCAN": 2.73, "r²SCAN+rVV10": 2.7, "PBEsol": 2.7, "HSE06": 2.97, "DD-PBE0": 3.07}, "r²SCAN": {"lowest_site": {"film's_bonds_changed": {"broken": {"Si–C": 1, "C–H": 1}, "made": {"Si–H": 1}}, "neighbours_Å": "C 2.09, C 2.17, N 2.32, Si 2.55, C 2.66", "guest's_Bader_charge_e": 1.07, "cell's_moment_μB": 4.0, "guest's_Hirshfeld_moment_μB": 3.56, "highest_filled_level": {"over_the_film's_valence_edge_eV": 0.45, "share_on_the_guest": 0.83}, "lowest_empty_level": {"over_the_film's_valence_edge_eV": 1.9, "share_on_the_guest": 0.8}, "film's_strain_energy_eV": 2.82, "atoms_within_3.6_Å_of_the_guest_xyz": "C -1.69 0.15 1.23; C 2.15 -0.28 -0.09; N -0.56 1.81 -1.34; Si -0.37 1.03 2.30; C 0.73 2.25 1.21; H 0.10 -0.86 -2.52; H -1.56 1.65 -1.48; Si 2.20 1.58 0.18; H 0.51 0.04 2.97; C 0.88 -0.16 -2.88; Si -0.43 3.05 -0.05; Si 2.49 -0.52 -1.96; H 2.06 2.22 -1.16; Si -2.83 1.52 0.57; Si 0.12 1.54 -2.96; H -3.08 1.29 -0.89"}, "highest_top": {"distance_from_the_lowest_site_Å": 8.4, "film's_bonds_changed_since_then": {"broken": {"Si–H": 1}, "made": {"C–H": 1}}, "neighbours_Å": "H 1.92, H 1.95, N 2.11, H 2.16", "guest's_Bader_charge_e": 0.81, "cell's_moment_μB": 2.0, "guest's_Hirshfeld_moment_μB": 2.83, "highest_filled_level": {"over_the_film's_valence_edge_eV": 1.45, "share_on_the_guest": 0.84}, "film's_strain_energy_eV": 1.93, "atoms_within_3.6_Å_of_the_guest_xyz": "H 0.58 -0.22 1.81; H -1.89 -0.13 0.44; N 0.17 -1.50 -1.47; H 2.05 -0.19 0.65; C -2.04 -1.19 0.07; C 1.66 -0.50 1.63; Si -1.56 -1.19 -1.79; H -1.04 2.60 0.60; N -1.64 0.47 -2.33; H -2.27 1.10 -1.86; Si -1.43 -2.58 1.33; H 2.20 0.09 2.38; Si 0.62 -3.09 -0.83; H -1.56 0.37 2.84; H 1.08 2.21 2.15; H -3.12 -1.28 0.22; C 0.40 -3.22 0.99; Si 1.02 -1.40 -3.02; Si 1.78 -2.37 1.83"}, "hops": [{"top_eV": 1.63, "neighbours_at_the_top_Å": "H 1.60, C 2.18, N 2.31, Si 2.46", "next_site_eV": 0.24, "neighbours_there_Å": "C 2.06, H 2.10, Si 2.34, Si 2.44", "guest_moves_Å": 2.2, "film's_largest_move_Å": 3.4, "lesser_sites_passed": 5}, {"top_eV": 2.68, "neighbours_at_the_top_Å": "H 1.57, N 2.03", "next_site_eV": 2.02, "neighbours_there_Å": "H 1.62, N 2.08, N 2.12, C 2.60", "guest_moves_Å": 6.1, "film's_largest_move_Å": 1.8, "lesser_sites_passed": 2}, {"top_eV": 2.47, "neighbours_at_the_top_Å": "H 1.61, N 2.14", "next_site_eV": 1.19, "neighbours_there_Å": "H 1.60, H 1.91, C 2.20, N 2.28, Si 2.54", "guest_moves_Å": 4.8, "film's_largest_move_Å": 2.0, "lesser_sites_passed": 2}, {"top_eV": 1.63, "neighbours_at_the_top_Å": "H 1.63, H 1.75, C 2.40, N 2.59", "next_site_eV": 1.22, "neighbours_there_Å": "H 1.65, H 1.90, N 2.39, N 2.40, C 2.61", "guest_moves_Å": 1.6, "film's_largest_move_Å": 1.5}, {"top_eV": 2.58, "top_is": "the highest point of a pull or a band, as no saddle converged", "neighbours_at_the_top_Å": "H 1.73, H 1.83, H 2.08, Si 2.27, N 2.32", "next_site_eV": 2.13, "neighbours_there_Å": "H 1.77, C 1.96, Si 2.41", "guest_moves_Å": 3.3, "film's_largest_move_Å": 1.9}, {"top_eV": 2.73, "neighbours_at_the_top_Å": "H 1.92, H 1.95, N 2.11, H 2.16", "next_site_eV": 2.22, "neighbours_there_Å": "H 1.68, N 2.08, N 2.43, N 2.51, Si 2.52", "guest_moves_Å": 3.0, "film's_largest_move_Å": 2.0, "lesser_sites_passed": 4}], "film's_bonds_changed_at_the_end": {"broken": {"Si–H": 1}, "made": {"C–H": 1}}, "lasting_change_in_the_film_eV": -1.83}}}, "doubts": ["Some of these results are doubtful; see the notes after them."], "notes_on_the_results": {"doubts": ["At the highest top in cell 4, in r²SCAN, r²SCAN+rVV10, PBEsol, HSE06 and DD-PBE0, much of the spin lies in the film, away from the guest.", "At the highest top in cell 4, the state in r²SCAN, r²SCAN+rVV10, PBEsol, HSE06 and DD-PBE0 has a moment of about 2 μB, but the structure was found with 4."]}, "run_times": ["further relaxations at one charge, in r²SCAN at the searches' cutoff, in our DFT code, 4 runs (141 atoms): 271 to 307 s each on one H100.", "a stretch of the search for hops, in r²SCAN at the searches' cutoff, in our DFT code, 9 runs (141 atoms): 177 to 4,260 s each on one H100.", "single points in r²SCAN, with the search for lower states, in our DFT code, 14 runs (140 to 141 atoms): 179 to 1,035 s each on 8 vCPUs (AMD EPYC 9755, Intel Xeon 6975P-C).", "single points in r²SCAN, then r²SCAN+rVV10, then PBEsol, with the search for lower states, in our DFT code, 12 runs (141 atoms): 247 to 503 s each on 8 vCPUs (AMD EPYC 9755, Intel Xeon 6975P-C).", "single points in HSE06, then DD-PBE0, with the search for lower states, in our DFT code, 12 runs (141 atoms): 38 to 77 s each on one H100.", "relaxations of the film with the guest taken out, in r²SCAN at the searches' cutoff, in our DFT code, 4 runs (140 atoms): 216 to 481 s each on 4 vCPUs (AMD EPYC 9755).", "searches for saddles and their ends with a learned potential, and not DFT, 6 runs (141 atoms): 332 to 565 s each on one shared H100.", "saddles from proposed paths, in r²SCAN at the searches' cutoff, in our DFT code, 3 runs (141 atoms): 589 to 796 s each on one H100.", "bands that could complete a lower chain, in r²SCAN at the searches' cutoff, in our DFT code (141 atoms): 24 s on one H100."]}